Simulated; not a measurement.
{"formula": "Sr3Au3Ge2", "space_group": "Cmcm", "property": "relaxed structure and formation energy", "method": {"name": "r²SCAN", "program": "dft", "known_error": "On alloys and other crystals with few anions or none in our tests, it missed measured formation enthalpies by 0.05 eV per atom and volumes by 1.5% on average. Its competing phases and elements may have used any of our builds. Put on one zero, their energies agreed within 0.13 meV per atom in nine of ten, but about one magnetic run in fifty ended in another state."}, "notes": ["A learned potential took the relaxation's first steps, and DFT finished it. No distortion of lower symmetry was looked for, except any that an order of spins or orbitals brings, so the crystal may be unstable against one.", "The values with spin–orbit coupling rest on a further run, with no atom moved. All the others leave it out.", "The hull is built from a list of measured and predicted phases of these elements, in the same method. Most of those were relaxed by a learned potential and then loosely by DFT, which in a few left the potential's cell as it was.", "In our tests the cohesive energies of 22 transition metals missed by 0.4 eV per atom on average, and a compound carries its elements' errors in proportion.", "The states at the Fermi level are averaged over about 0.1 eV.", "A label such as Sr1 counts that element's sites, in the structure's order.", "The formation energy is relative to fcc Sr (ferromagnetic in r²SCAN, unlike the real metal; the moments lower that metal by about 8 meV per Sr atom), fcc Au and diamond Ge.", "Our list of phases has no other structure of this formula, so none was compared."], "values": {"formation_energy_eV_per_atom": -0.726, "energy_above_hull_meV_per_atom": 44, "cohesive_energy_eV_per_atom": 3.65, "band_gap_eV": 0.0, "states_at_fermi_level_per_eV_per_atom": 0.27, "unenhanced_sommerfeld_coefficient_mJ_per_K2_per_mol_of_atoms": 0.64, "density_g_per_cm3": 7.62, "volume_Å3_per_atom": 27.2, "magnetic_order": "none", "formation_energy_with_spin_orbit_eV_per_atom": -0.735, "band_gap_with_spin_orbit_eV": 0.0, "states_at_fermi_level_with_spin_orbit_per_eV_per_atom": 0.31, "dimensions_of_bonding": 3, "is_polar": false, "nearest_neighbours_Å": {"Au–Ge": 2.57, "Sr–Au": 3.19}, "neighbours": {"Sr1": "5 Au (2 at 3.24, 2 at 3.25 and 1 at 3.28 Å) and 4 Ge at 3.36 Å", "Sr2": "7 Au (5 at 3.19 to 3.39 and 2 at 3.86 Å) and 4 Ge (1 at 3.31, 2 at 3.36 and 1 at 3.42 Å)", "Au1": "2 Ge at 2.57 Å (122° apart) and 7 Sr (2 at 3.25, 1 at 3.28 and 4 at 3.86 Å)", "Au2": "2 Ge at 2.58 Å, 1 Au at 2.76 Å and 6 Sr at 3.19 to 3.39 Å", "Ge": "3 Au (1 at 2.57 and 2 at 2.58 Å) and 6 Sr (1 at 3.31, 4 at 3.36 and 1 at 3.42 Å)"}, "lowest_mixture_of_other_formulas": [{"formula": "SrAuGe", "space_group": "Imm2", "share_of_atoms": 0.75, "formation_energy_eV_per_atom": -0.752, "structure_is_from": "our own calculations"}, {"formula": "SrAu", "space_group": "P2_1/m", "share_of_atoms": 0.25, "formation_energy_eV_per_atom": -0.822, "structure_is_from": "the Materials Project"}], "energy_above_that_mixture_meV_per_atom": 44}, "structure": {"cell": {"a": 4.502, "b": 11.264, "c": 17.163}, "sites": [["Sr", "4c", 0, 0.0502, 0.25], ["Sr", "8f", 0, 0.3603, 0.0799], ["Au", "4c", 0, 0.7589, 0.25], ["Au", "8f", 0, 0.0782, 0.062], ["Ge", "8f", 0, 0.3525, 0.6192]], "relaxed_in": "r²SCAN", "before_relaxation": {"source": "a calculated one from the Alexandria database", "space_group": "Cmcm", "cell": {"a": 4.538, "b": 11.383, "c": 17.246}, "sites": [["Sr", "4c", 0, 0.0561, 0.25], ["Sr", "8f", 0, 0.3626, 0.0809], ["Au", "4c", 0, 0.7662, 0.25], ["Au", "8f", 0, 0.0799, 0.0614], ["Ge", "8f", 0, 0.3488, 0.6191]]}}, "notes_on_the_results": {"notes": ["No lower state came from starting with parallel spins.", "Its electrons could fill whole bands, but these overlap the next by at least 0.96 eV."]}, "run_times": {"relaxation_and_ground_state": ["The learned potential PET-MAD, first guess at the structure, which DFT may not use (16 atoms): 12 s on 4 vCPUs (AMD EPYC).", "r²SCAN single point, 2 runs (16 atoms): 43 s (24 k-points, spin-polarised) and 48 s (96 k-points, light settings) on 4 vCPUs (Intel Xeon).", "r²SCAN single point, 3 runs (16 atoms): from 10 s (96 k-points, spin-polarised, light settings) to 27 s (216 k-points) on 16 vCPUs, summing to 62 s.", "r²SCAN relaxation (16 atoms, 120 k-points, 6 steps): 40 s on 16 vCPUs (Intel Xeon).", "r²SCAN single point with band energies (16 atoms, 120 k-points, bands at 130 k-points): 44 s on 16 vCPUs (Intel Xeon).", "r²SCAN single point with density of states (16 atoms, 54 k-points, 432-point k-mesh for the density of states): 25 s on 16 vCPUs (Intel Xeon).", "r²SCAN+SOC single point with density of states (16 atoms, 54 k-points, 432-point k-mesh for the density of states): 2.4 min on 16 vCPUs (Intel Xeon).", "Together these used 91 vCPU-minutes."]}}